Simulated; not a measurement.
{"formula": "Nb6GaSb", "space_group": "Pm-3", "property": "magnetic ground state among collinear orders", "method": {"name": "r²SCAN", "program": "dft", "known_error": "On metals with no moment on V to Ni or in an f shell in our tests, it told rightly whether a magnet has a net moment or is an antiferromagnet in 4 of 7, gave moments to 7 of 18 that have no magnetic order, and made weak magnets' moments several times too large. Its competing phases and elements may have used any of our builds. Put on one zero, their energies agreed within 0.13 meV per atom in nine of ten, but about one magnetic run in fifty ended in another state."}, "notes": ["The moments are spins alone, and a site's is that within a sphere whose radius is about 0.4 of its atom's shortest bond.", "The values leave out spin–orbit coupling."], "caution": "Some of these results are doubtful; see the notes after them.", "values": {"magnetic_order": "ferromagnetic", "kind_of_order_is_decided_in_this_method": false, "net_moment_μB_per_formula_unit": 1.0, "magnetisation_T": 0.082, "site_moments_μB": {"Nb": 0.09}, "spin_polarisation_at_fermi_level_percent": -9, "list_of_orders": [{"order": "parallel spins", "energy_meV_per_magnetic_atom": 0}, {"order": "no moments", "energy_meV_per_magnetic_atom": 1.7}]}, "structure": {"cell": {"a": 5.228}, "sites": [["Nb", "6f", 0.2487, 0, 0.5], ["Ga", "1a", 0, 0, 0], ["Sb", "1b", 0.5, 0.5, 0.5]], "relaxed_in": "r²SCAN", "starting_structure": "a calculated one from the Materials Project"}, "ground_state": {"method": "r²SCAN", "program": "dft", "energy_above_hull_meV_per_atom": 43}, "notes_on_the_results": {"notes": ["By their coarse meshes of k-points, the list's energies can be several meV off.", "The polarisation is averaged over about 0.1 eV, and is negative since it favours the minority spin.", "The magnetic order is undecided, since the lowest states are too close to rank with confidence. One of them has no moments, and the values are for another. DFT often gives a metal weak moments that the real one lacks, so this one's may not be real.", "This is the lowest state found from seven collinear starts. The list's distances and energies, per Nb, are from rougher runs with fewer k-points, on the structure relaxed from parallel spins. With the full k-points, and relaxed only where that promised a gain, the best other state lies 1.8 meV per Nb higher.", "Its states at the Fermi level have no value with spin–orbit coupling, since the ground state and the further runs with it and without it don't all have the same net moment, which may or may not be the coupling's doing."]}}